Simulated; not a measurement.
{"formula": "BaIrSnGe2", "space_group": "I4mm", "property": "Mössbauer parameters", "of": {"nucleus": "119Sn"}, "method": {"name": "r²SCAN", "program": "dft", "known_error": "In our tests its isomer shifts missed 27 measured ones by 0.12 mm/s on average, and its splittings were typically a quarter off, and too large for tin(II)."}, "notes": ["The parameters are for atoms at rest. Velocities are for the γ ray of 23.87 keV. The splitting has the sign of eQVzz, for the excited level's tabulated quadrupole moment Q of −132 mb (Stone, IAEA, INDC(NDS)-0833, 2021).", "The isomer shift is against CaSnO₃ or SnO₂, from the density at the nucleus by a straight line that is fitted to the measured shifts of 27 sites. How well it ranks similar crystals hasn't been tested.", "Spin–orbit coupling is left out, which can move the gradients at and beside Ir and Sn. In our tests it moved some heavy elements' by next to nothing, and Bi's in Bi₂Se₃ by over half."], "structure": {"cell": {"a": 4.677, "c": 10.524}, "sites": [["Ba", "2a", 0, 0, 0], ["Ir", "2a", 0, 0, 0.3439], ["Sn", "2a", 0, 0, 0.5943], ["Ge", "4b", 0, 0.5, 0.2561]], "relaxed_in": "r²SCAN", "starting_structure": "a calculated one from the Open Quantum Materials Database"}, "values": {"sites": {"Sn": {"isomer_shift_mm_per_s": 2.15, "quadrupole_splitting_mm_per_s": 1.12, "Vzz_1e21_V_per_m2": -13.6, "asymmetry": 0, "Vzz_axis": "along c (towards a neighbouring Ir)"}}}, "ground_state": {"method": "r²SCAN", "program": "dft", "energy_above_hull_meV_per_atom": 25, "magnetic_order": "none"}, "notes_on_the_results": {"notes": ["By Löwdin's projections, Sn's valence shell holds 1.36 s and 2.51 p electrons, of which the p orbital along the axis of Vzz holds 0.91 electrons, and the two across it 0.80 each on average. These counts move charge from anions to cations, so they compare only between sites with like neighbours, and to about 0.03 electron. In our tests an imbalance of under 0.2 electron followed the gradient poorly. In a few test crystals an s electron was worth about +3.6 mm/s of shift, and a p electron −0.4."]}, "run_times": {"this_property": ["r²SCAN single point with electric field gradients (5 atoms, 3,888 k-points): 14 s on 16 vCPUs (AMD EPYC).", "r²SCAN single point with electric field gradients (5 atoms, 1,600 k-points): 23 s on 4 vCPUs (AMD EPYC).", "r²SCAN single point (5 atoms, 864 k-points): 21 s on 4 vCPUs (AMD EPYC).", "Together these used 6.7 vCPU-minutes."]}}